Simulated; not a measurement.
{"formula": "SnS", "space_group": "Cmcm", "property": "electric field gradients and quadrupole couplings", "method": {"name": "r²SCAN+rVV10", "program": "dft", "known_error": "In our tests on 74 crystals, 83 quadrupole couplings of various elements lay typically 10% from the measured ones, and within 25% four times in five, though small ones can be far off."}, "notes": ["The gradients are for atoms at rest. Vzz is the tensor's principal value of largest size. A coupling is the size of eQVzz/h, for the isotope's tabulated quadrupole moment Q (Stone, IAEA, INDC(NDS)-0833, 2021).", "Spin–orbit coupling is left out, which can move the gradients at and beside Sn. In our tests it moved some heavy elements' by next to nothing, and Bi's in Bi₂Se₃ by over half.", "The remaining notes are on the crystal's structure and ground state.", "A real form can lie above another if it is made at high pressure or temperature. DFT can also misrank two forms, as r²SCAN puts rutile above anatase, and hcp Co above bcc."], "caution": "Some of these results are doubtful; see the notes after them.", "values": {"sites": {"Sn": {"Vzz_1e21_V_per_m2": -16.8, "asymmetry": 0.08}, "S": {"Vzz_1e21_V_per_m2": 0.063, "asymmetry": 0.9, "Vzz_axis": "along b (towards a neighbouring Sn)", "isotope": "33S", "quadrupole_coupling_size_MHz": 0.105, "highest_NQR_line_MHz": 0.059}}}, "structure": {"cell": {"a": 4.062, "b": 11.566, "c": 4.063}, "sites": [["Sn", "4c", 0, 0.1251, 0.25], ["S", "4c", 0, 0.3476, 0.25]], "relaxed_in": "r²SCAN+rVV10", "starting_structure": "a calculated one from the Materials Project"}, "ground_state": {"method": "r²SCAN+rVV10", "program": "dft", "energy_above_hull_meV_per_atom": 23, "magnetic_order": "none"}, "notes_on_the_results": {"notes": ["By Löwdin's projections, S's p orbital along the axis of Vzz holds 1.52 electrons, and the two across it 1.55 each on average. These counts move charge from anions to cations, so they compare only between sites with like neighbours, and to about 0.03 electron. So small an imbalance says little about the gradient.", "Where the asymmetry is near 1, Vzz's sign and axis say little.", "The remaining notes are on the crystal's structure and ground state.", "The crystal lies 23 meV per atom above another structure of this formula, a measured one (COD 8104281) in space group Pnma.", "In r²SCAN+rVV10, a gap as narrow as this crystal's is often half the real one, or less."]}, "run_times": {"this_property": ["r²SCAN+rVV10 single point with electric field gradients (4 atoms, 400 k-points): 11 s on 4 vCPUs (Intel Xeon).", "r²SCAN+rVV10 single point (4 atoms, 400 k-points): 13 s on 4 vCPUs (Intel Xeon).", "Together these used 96 vCPU-seconds."]}}